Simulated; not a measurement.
{"material": "amorphous Ge₂₉Sb₁₂Se₃₇S₂₂", "family": "infrared chalcogenide glasses", "design": {"base": "Se", "second": "Ge", "second_percent": 29, "third": "S", "third_percent": 22, "fourth": "Sb", "fourth_percent": 12}, "nominal_atomic_percent": {"Ge": 29.0, "S": 22.0, "Sb": 12.0, "Se": 37.0}, "method": "One cell of this glass, which learned potentials quenched from the melt and DFT then relaxed. One cell's values scatter about the glass's. The melts were cooled under a load, which was chosen to bring six trial glasses near their measured densities. So fast a quench leaves more disorder than a real glass has, and the composition may really crystallise or unmix. VASP then calculated the cells in r²SCAN+rVV10 at one k-point, without spin. A learned potential proposes how the ions follow a strain or a field, and directions in which it slides are pinned. That can leave one cell's modulus a fifth too high. The moduli are Voigt's averages, an upper bound. Neighbours are counted within 0.4 Å of the sum of their covalent radii but not across four-membered rings, and their means are over the atoms. The mean bond length averages each kind of bond's median. The formation energy is from the elements' crystals and molecules, with no correction. The electrons' responses are plain r²SCAN's. The spectrum is of independent electrons on a finer mesh, with the empty bands raised by HSE06's shift. Tauc's line is fitted where α is 100,000 to 400,000 per cm. The index is at 1550 nm, from that spectrum alone. The index leaves out the defects' absorption, below the Tauc gap or under 0.25 eV in r²SCAN. A nearly gapless cell's index can be a fifth from the others'.", "check_against_measurements": {"summary": "Against measurements on chalcogenide films and glasses, this method's mean error, and its root-mean-square error in a change, were: density 3% low and 4% (32 cases, and 1 with no value); Young's modulus 14% low and 20% (32 cases); index 7% high and 11% (18 cases); dielectric constant κ 4% high and 24% (8 cases, and 2 with no value); Tauc gap 22% low and 29% (27 cases). Over amorphous materials of all sorts, they were 1% high and 2% for 50 bond lengths, and 1% high and 13% for 53 coordination numbers. Between like materials the Tauc gap did no better than predicting no change. There were too few cases to judge dielectric constant κ. No formation energy or thermal conductivity was compared.", "properties": {"density": {"bar": "met", "least_change_taken_as_resolved": "10%"}, "Young's modulus": {"bar": "missed, with an error in a change of 20%, against a bar of 13% and 44% for predicting no change", "least_change_taken_as_resolved": "22%"}, "refractive index": {"bar": "missed, with an error in a change of 11%, against a bar of 3.5% and 22% for predicting no change", "least_change_taken_as_resolved": "13%"}, "mean bond length": {"bar": "missed, with an error in a change of 2.7% among films, against a bar of 2% and 22% for predicting no change", "least_change_taken_as_resolved": "4%"}, "mean coordination number": {"bar": "missed, with an error in a change of 13% (15% among films), against a bar of 10% and 69% for predicting no change", "least_change_taken_as_resolved": "17%"}}, "failed": {"Tauc gap, between like materials": "an error in a change of 29%, against a bar of 9% and 24% for predicting no change"}}, "atoms_in_the_cell": {"Ge": 29, "S": 22, "Sb": 12, "Se": 37}, "density_g_per_cm3": 4.361, "youngs_modulus_gpa": 22.646, "mean_coordination": 2.72, "mean_bond_length_angstrom": 2.434, "formation_energy_ev_per_atom": -0.196, "static_dielectric_constant": 18.9, "refractive_index": 2.959, "tauc_gap_ev": 1.313, "bulk_modulus_gpa": 17.451, "shear_modulus_gpa": 8.821, "electronic_dielectric_constant": 8.327, "hse06_gap_between_levels_at_gamma_ev": 1.429, "failures": [], "structure_from_the_learned_potential": {"cubic_cell_side_angstrom": 13.958, "positions_angstrom": {"Ge": [[7.696, 3.4, 0.78], [13.631, 4.979, 0.706], [3.437, 6.327, 12.621], [10.21, 5.534, 5.646], [10.055, 11.538, 3.237], [6.979, 5.014, 5.335], [6.823, 5.665, 0.217], [0.042, 8.288, 4.248], [6.301, 10.886, 8.835], [0.836, 2.137, 2.143], [5.134, 0.918, 1.68], [13.694, 1.101, 6.482], [8.265, 2.839, 10.899], [11.225, 4.027, 12.202], [0.688, 8.838, 11.383], [10.632, 0.661, 4.607], [3.303, 3.715, 0.476], [1.337, 5.241, 3.124], [4.957, 7.831, 7.272], [12.915, 11.901, 4.872], [2.639, 1.311, 7.461], [5.022, 3.348, 11.477], [13.107, 5.989, 9.829], [10.752, 2.839, 7.775], [11.058, 7.806, 4.948], [1.272, 11.443, 13.882], [11.373, 9.131, 9.668], [7.192, 12.024, 2.949], [2.593, 6.34, 9.44]], "S": [[0.284, 9.42, 13.504], [13.694, 6.872, 11.768], [8.27, 7.375, 0.194], [3.502, 0.2, 3.056], [12.899, 0.897, 4.374], [8.624, 10.787, 0.04], [13.344, 4.047, 2.812], [10.579, 12.454, 5.381], [13.875, 0.591, 11.918], [11.606, 12.104, 12.567], [10.366, 8.783, 11.671], [2.616, 4.773, 10.993], [1.437, 9.752, 3.383], [10.931, 2.1, 13.257], [6.569, 3.305, 9.432], [4.192, 5.839, 7.952], [12.166, 0.828, 7.969], [3.673, 1.463, 0.017], [2.758, 3.514, 2.901], [0.701, 6.38, 8.296], [10.297, 10.504, 8.341], [6.836, 13.772, 4.423]], "Sb": [[5.172, 13.702, 10.517], [6.959, 0.926, 8.489], [8.625, 9.055, 6.99], [0.977, 13.196, 10.248], [6.687, 8.702, 1.675], [13.227, 13.311, 0.02], [3.857, 11.679, 0.762], [3.506, 8.562, 4.158], [10.271, 2.995, 1.577], [11.066, 10.062, 13.742], [7.613, 9.543, 12.168], [4.584, 13.256, 5.117]], "Se": [[9.921, 0.482, 2.342], [1.469, 13.371, 6.589], [4.727, 1.679, 6.472], [5.312, 6.45, 1.897], [3.255, 9.366, 6.648], [11.197, 6.928, 8.82], [1.255, 6.672, 1.242], [7.023, 2.068, 12.809], [6.733, 13.329, 0.878], [1.125, 3.015, 6.802], [0.853, 3.17, 13.681], [11.49, 5.673, 13.94], [4.244, 12.027, 8.728], [9.23, 4.939, 11.304], [12.263, 7.429, 2.914], [8.882, 5.33, 3.674], [9.295, 9.294, 4.32], [7.51, 11.799, 10.669], [2.487, 11.724, 11.8], [13.576, 10.082, 9.681], [9.235, 0.934, 10.038], [6.1, 2.944, 2.486], [12.432, 11.246, 2.565], [5.833, 5.756, 11.924], [12.154, 4.345, 6.15], [2.992, 8.401, 10.663], [6.315, 7.593, 5.379], [9.269, 1.997, 5.892], [4.679, 10.809, 3.184], [12.764, 9.216, 6.042], [8.54, 5.332, 7.287], [2.829, 1.248, 9.878], [1.435, 6.446, 5.127], [7.299, 11.265, 6.741], [5.128, 9.495, 13.595], [6.226, 8.519, 9.204], [12.851, 3.718, 10.484]]}}, "structure_relaxed_by_dft": {"cubic_cell_side_angstrom": 13.993, "positions_angstrom": {"Ge": [[7.75, 3.252, 0.682], [13.698, 5.519, 0.512], [3.421, 6.088, 12.871], [10.318, 5.612, 5.57], [10.135, 11.468, 2.973], [7.041, 5.076, 5.334], [6.952, 5.529, 0.176], [0.213, 8.414, 4.526], [6.235, 10.789, 8.9], [0.741, 2.426, 2.12], [5.024, 0.882, 1.665], [13.667, 1.164, 6.446], [8.203, 2.73, 10.801], [11.147, 3.944, 12.123], [0.616, 8.862, 11.482], [10.503, 0.686, 4.512], [3.094, 3.773, 0.366], [1.486, 5.539, 3.11], [4.794, 7.895, 7.292], [12.886, 12.298, 4.783], [2.606, 1.281, 7.404], [4.954, 3.203, 11.485], [13.098, 5.995, 9.903], [10.779, 2.907, 7.74], [11.178, 7.889, 4.959], [1.312, 11.556, 0.104], [11.359, 9.178, 9.748], [7.452, 12.452, 2.972], [2.577, 6.381, 9.589]], "S": [[0.139, 9.574, 13.541], [13.627, 6.887, 11.868], [8.415, 7.229, 0.038], [3.492, 0.122, 3.123], [12.795, 0.972, 4.338], [8.591, 10.644, 0.113], [13.518, 4.447, 2.772], [10.413, 12.498, 5.14], [13.871, 0.565, 11.847], [11.478, 12.281, 12.807], [10.49, 8.814, 11.809], [2.619, 4.697, 11.049], [1.454, 10.095, 3.805], [10.84, 1.974, 13.113], [6.459, 3.188, 9.374], [4.173, 5.871, 8.105], [12.148, 0.887, 7.948], [3.589, 1.523, 0.033], [2.829, 3.722, 2.761], [0.695, 6.328, 8.397], [10.192, 10.453, 8.434], [6.874, 0.039, 4.543]], "Sb": [[5.062, 13.679, 10.479], [6.819, 0.854, 8.381], [8.476, 8.913, 7.014], [0.988, 13.084, 10.327], [7.027, 8.524, 1.654], [13.288, 13.457, 0.018], [4.008, 10.942, 1.416], [3.382, 8.684, 3.232], [10.371, 2.969, 1.382], [11.183, 10.129, 13.837], [7.637, 9.509, 12.176], [4.704, 13.147, 5.08]], "Se": [[9.834, 0.453, 2.249], [1.36, 13.411, 6.548], [4.724, 1.648, 6.495], [5.611, 6.253, 1.989], [3.239, 9.455, 6.86], [11.158, 6.934, 8.946], [1.851, 7.242, 1.53], [7.045, 1.914, 12.769], [6.469, 13.24, 0.806], [1.134, 3.026, 6.733], [0.735, 3.301, 13.691], [11.238, 5.445, 13.928], [4.149, 11.887, 8.771], [9.184, 4.825, 11.088], [12.519, 7.709, 2.977], [8.936, 5.385, 3.629], [9.322, 9.3, 4.411], [7.379, 11.779, 10.753], [2.522, 11.833, 11.997], [13.575, 10.084, 9.739], [9.202, 0.887, 9.88], [6.241, 2.775, 2.471], [12.711, 11.589, 2.504], [5.801, 5.59, 12.019], [12.221, 4.394, 6.152], [2.914, 8.444, 10.816], [6.282, 7.58, 5.455], [9.272, 2.094, 5.841], [5.613, 10.792, 3.602], [12.777, 9.178, 6.239], [8.664, 5.415, 7.248], [2.807, 1.164, 9.824], [1.615, 6.547, 5.225], [7.271, 11.229, 6.831], [5.296, 9.223, 13.709], [6.28, 8.438, 9.22], [12.852, 3.698, 10.477]]}}, "run_times": ["melt and quench on a learned NEP in LAMMPS, and an anneal on PET-MAD-S 1.6, 6 runs (100 atoms): 859 to 1,328 s each on 4 vCPUs (AMD EPYC).", "r²SCAN+rVV10 relaxation in VASP, 6 runs (100 atoms): 826 to 1,660 s each on 16 vCPUs (AMD EPYC, Intel Xeon).", "r²SCAN response to a field in VASP, 4 runs (100 atoms): 1,009 to 3,182 s each on 16 vCPUs (AMD EPYC, Intel Xeon).", "r²SCAN+rVV10 force constants in VASP, 4 runs (100 atoms): 381 to 852 s each on 16 vCPUs (AMD EPYC, Intel Xeon).", "r²SCAN+rVV10 elastic constants in VASP, 6 runs (100 atoms): 584 to 1,120 s each on 16 vCPUs (AMD EPYC, Intel Xeon).", "HSE06 levels in VASP, 4 runs (100 atoms): 148 to 245 s each on 16 vCPUs (AMD EPYC, Intel Xeon).", "r²SCAN optical spectrum in VASP, 4 runs (100 atoms): 430 to 660 s each on 16 vCPUs (AMD EPYC, Intel Xeon)."]}